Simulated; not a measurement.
{"formula": "C14H16FeN2O6", "space_group": "P2_1/c", "property": "one free layer's structure and bands, and the energy to peel it off the crystal", "method": {"name": "r²SCAN+rVV10, with HSE06 for the gap that is marked so", "program": "dft", "known_error": "Layers with moments or a Hubbard U are all but untested against measurement, and in our tests of r²SCAN+rVV10 on others its exfoliation energies lay within the wide scatter of measurements for three crystals and 35% under the one measurement for a fourth, the gaps of 11 monolayers were on average a fifth narrower than tunnelling spectra give on a substrate (which itself narrows them), and the ionisation energies of three dichalcogenides were within 0.15 eV of the usual values on a substrate, so that with the narrow gaps their affinities came out 0.4 to 0.6 eV too large, while wide-gap BN's ionisation energy was 1.5 eV too small. Those tests were all without HSE06."}, "notes": ["Energies are for each Å² that the layer has in the crystal.", "The layers touch through hydrogen atoms and may be held by hydrogen bonds, which hold none of the crystals in our tests.", "The layer's values leave out spin–orbit coupling.", "The free layer keeps the order of spins that it has within the crystal, and no other was tried.", "The shortest contact between the crystal's layers is H–O.", "The layer was relaxed with about 14 Å of vacuum between its images, keeping its symmetry, and wasn't tested for distortions or unstable vibrations. Its cell is converged to about 0.3% by its stress, with any steps made between relaxations in fixed cells.", "The space group and the ground state are the bulk crystal's, as are the sizes of the errors in the later notes, though their warnings about the method hold for the layer too.", "The remaining notes are on the crystal's structure and ground state.", "Without a U, the gap in r²SCAN+rVV10 of a compound with moments on an open d shell can be several times too narrow.", "r²SCAN+rVV10 can choose the wrong magnetic order, or give one to a crystal that really has none."], "caution": "Some of these results are doubtful; see the notes after them.", "structure": {"free_layer": {"layer_group_in_its_standard_setting": "p2_1/b11", "cell": {"a": 7.742, "b": 15.216, "gamma": 90.0}, "columns": ["element", "x", "y", "height_Å", "moment_within_its_sphere_μB"], "atoms": [["N", 0.098, 0.1161, -0.972, 0.03], ["N", 0.402, 0.6161, -0.972, 0.03], ["N", 0.598, 0.3839, 0.972, 0.03], ["N", 0.902, 0.8839, 0.972, 0.03], ["H", 0.1249, 0.6768, -3.381, 0.0], ["H", 0.3751, 0.1768, -3.381, 0.0], ["H", 0.2392, 0.8256, -2.765, 0.0], ["H", 0.2608, 0.3256, -2.765, 0.0], ["H", 0.5758, 0.4923, -2.615, 0.0], ["H", 0.9242, 0.9923, -2.615, 0.0], ["H", 0.2358, 0.5458, -2.175, 0.0], ["H", 0.2642, 0.0458, -2.175, 0.0], ["H", 0.7385, 0.5001, -1.687, 0.0], ["H", 0.7615, 0.0001, -1.687, 0.0], ["H", 0.5187, 0.8988, -1.686, 0.0], ["H", 0.9813, 0.3987, -1.686, 0.0], ["H", 0.5966, 0.8501, -0.205, 0.0], ["H", 0.9034, 0.3501, -0.205, 0.0], ["H", 0.0541, 0.8021, -0.174, 0.0], ["H", 0.4459, 0.3021, -0.174, 0.0], ["H", 0.5541, 0.6979, 0.174, 0.0], ["H", 0.9459, 0.1979, 0.174, 0.0], ["H", 0.0966, 0.6499, 0.205, 0.0], ["H", 0.4034, 0.1499, 0.205, 0.0], ["H", 0.0187, 0.6013, 1.686, 0.0], ["H", 0.4813, 0.1013, 1.686, 0.0], ["H", 0.2385, 0.9999, 1.687, 0.0], ["H", 0.2615, 0.4999, 1.687, 0.0], ["H", 0.7358, 0.9542, 2.175, 0.0], ["H", 0.7642, 0.4542, 2.175, 0.0], ["H", 0.0758, 0.0077, 2.615, 0.0], ["H", 0.4242, 0.5077, 2.615, 0.0], ["H", 0.7392, 0.6744, 2.765, 0.0], ["H", 0.7608, 0.1744, 2.765, 0.0], ["H", 0.6249, 0.8232, 3.381, 0.0], ["H", 0.8751, 0.3232, 3.381, 0.0], ["Fe", 0.0, 0.0, 0.0, 3.48], ["Fe", 0.5, 0.5, 0.0, 3.48], ["C", 0.2224, 0.6846, -2.615, 0.0], ["C", 0.2776, 0.1846, -2.615, 0.0], ["C", 0.2147, 0.2668, -2.271, -0.01], ["C", 0.2853, 0.7668, -2.271, -0.01], ["C", 0.216, 0.111, -1.953, -0.01], ["C", 0.284, 0.611, -1.953, -0.01], ["C", 0.092, 0.2735, -1.252, 0.01], ["C", 0.408, 0.7735, -1.252, 0.01], ["C", 0.0183, 0.3599, -0.812, 0.0], ["C", 0.4817, 0.8599, -0.812, 0.0], ["C", 0.0396, 0.1963, -0.631, -0.01], ["C", 0.4604, 0.6963, -0.631, -0.01], ["C", 0.1479, 0.4154, -0.03, 0.0], ["C", 0.3521, 0.9154, -0.03, 0.0], ["C", 0.6479, 0.0846, 0.03, 0.0], ["C", 0.8521, 0.5846, 0.03, 0.0], ["C", 0.5396, 0.3037, 0.631, -0.01], ["C", 0.9604, 0.8037, 0.631, -0.01], ["C", 0.5183, 0.1401, 0.812, 0.0], ["C", 0.9817, 0.6401, 0.812, 0.0], ["C", 0.592, 0.2265, 1.252, 0.01], ["C", 0.908, 0.7265, 1.252, 0.01], ["C", 0.716, 0.389, 1.953, -0.01], ["C", 0.784, 0.889, 1.953, -0.01], ["C", 0.7147, 0.2332, 2.271, -0.01], ["C", 0.7853, 0.7332, 2.271, -0.01], ["C", 0.7224, 0.8154, 2.615, 0.0], ["C", 0.7776, 0.3154, 2.615, 0.0], ["O", 0.6314, 0.464, -1.87, 0.02], ["O", 0.8686, 0.964, -1.87, 0.02], ["O", 0.6101, 0.0596, -1.12, 0.0], ["O", 0.8899, 0.5596, -1.12, 0.0], ["O", 0.2113, 0.9323, -0.638, 0.04], ["O", 0.2887, 0.4323, -0.638, 0.04], ["O", 0.7113, 0.5677, 0.638, 0.04], ["O", 0.7887, 0.0677, 0.638, 0.04], ["O", 0.1101, 0.4404, 1.12, 0.0], ["O", 0.3899, 0.9404, 1.12, 0.0], ["O", 0.1314, 0.036, 1.87, 0.02], ["O", 0.3686, 0.536, 1.87, 0.02]], "relaxed_in": "r²SCAN+rVV10"}, "bulk_crystal": {"cell": {"a": 9.113, "b": 8.41, "c": 11.056, "beta": 124.83}, "sites": [["N", "4e", 0.2579, 0.0696, 0.0554], ["H", "4e", 0.0183, 0.1542, 0.2004], ["H", "4e", 0.0899, 0.5151, 0.7872], ["H", "4e", 0.1504, 0.1779, 0.8548], ["H", "4e", 0.1754, 0.0441, 0.64], ["H", "4e", 0.2792, 0.7044, 0.3438], ["H", "4e", 0.3014, 0.0426, 0.5648], ["H", "4e", 0.3898, 0.5335, 0.7611], ["H", "4e", 0.4413, 0.2283, 0.4113], ["Fe", "2a", 0, 0, 0], ["C", "4e", 0.1456, 0.6676, 0.0241], ["C", "4e", 0.2615, 0.5298, 0.1231], ["C", "4e", 0.2735, 0.153, 0.9602], ["C", "4e", 0.4085, 0.6668, 0.3714], ["C", "4e", 0.408, 0.0346, 0.1873], ["C", "4e", 0.4223, 0.5797, 0.2707], ["C", "4e", 0.437, 0.2045, -0.0071], ["O", "4e", 0.0895, 0.0583, 0.2172], ["O", "4e", 0.0962, 0.6672, 0.8914], ["O", "4e", 0.1028, 0.7277, 0.5797]], "relaxed_in": "r²SCAN+rVV10", "starting_structure": "a measured one from the Crystallography Open Database"}}, "values": {"exfoliation_energy_meV_per_Å2": 21.5, "exfoliation_energy_meV_per_atom": 35, "exfoliation_energy_without_relaxing_the_layer_meV_per_Å2": 31.0, "layer_band_gap_eV": 1.24, "layer_gap_is_direct": true, "layer_valence_top_at": "Γ", "layer_conduction_bottom_at": "Γ", "layer_band_gap_hse06_eV": 2.76, "layer_ionisation_energy_eV": 3.18, "layer_electron_affinity_eV": 1.95, "layer_magnetic_order": "ferromagnetic", "layer_net_moment_μB_per_formula_unit": 4.0, "layer_thickness_between_outermost_nuclei_Å": 6.76, "layer_strain_when_freed_percent": {"least": -7.9, "greatest": 1.6}, "layer_spacing_in_the_crystal_Å": 5.52, "shortest_contact_between_layers_Å": 1.7}, "ground_state": {"method": "r²SCAN+rVV10", "program": "dft", "energy_above_hull_meV_per_atom": 154, "magnetic_order": "ferromagnetic", "kind_of_order_is_decided_in_this_method": false}, "notes_on_the_results": {"notes": ["The layer changes its shape when it's freed, with atoms moving by up to 1.2 Å.", "Where the edges lie is less sure than the gap, since other valleys may come close.", "In HSE06, by the DFT code, at the same positions and without spin–orbit coupling, the layer's gap is 2.76 eV. The crystal's gap in HSE06 is 2.64 eV.", "The remaining notes are on the crystal's structure and ground state.", "The magnetic order is undecided, since the lowest states are too close to rank with confidence.", "The gap depends on the order: in r²SCAN+rVV10 and on the same k-points, another state, with opposed spins and no net moment, has a gap that is 0.09 eV wider."]}, "run_times": {"this_property": ["r²SCAN+rVV10 single point, 8 runs (78 atoms, spin-polarised): from 23 s (30 k-points) to 52 s (6 k-points, cell with vacuum) on 16 vCPUs (AMD EPYC), summing to 4.0 min.", "r²SCAN+rVV10 relaxation in a fixed cell, 9 runs (78 atoms, spin-polarised): from 57 s (30 k-points, 9 steps) to 3.2 min (6 k-points, cell with vacuum, 14 steps) on 16 vCPUs (AMD EPYC), summing to 17 min.", "r²SCAN+rVV10 single point with band energies, 2 runs (78 atoms, 6 k-points, spin-polarised, cell with vacuum): 1.9 min (bands at 20 k-points) and 2.7 min (bands at 38 k-points) on 16 vCPUs (AMD EPYC).", "HSE06 single point with band energies, 2 runs (78 atoms, spin-polarised): 99 s (12 k-points, bands at 2 k-points) and 2.8 min (4 k-points, bands at 1 k-point, cell with vacuum) on 32 vCPUs (AMD EPYC).", "Together these used 9.2 vCPU-hours."]}}